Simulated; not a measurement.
{"formula": "Zr3TiSb4", "space_group": "R3", "property": "relaxed structure and formation energy", "method": {"name": "r²SCAN", "program": "dft", "known_error": "On compounds other than oxides and halides in our tests, it missed measured formation enthalpies by 0.06 eV per atom and volumes by 1.6% on average. Its competing phases and elements may have used any of our builds. Put on one zero, their energies agreed within 0.13 meV per atom in nine of ten, but about one magnetic run in fifty ended in another state."}, "notes": ["A learned potential took the relaxation's first steps, and DFT finished it. No distortion of lower symmetry was looked for, except any that an order of spins or orbitals brings, so the crystal may be unstable against one.", "The values with spin–orbit coupling rest on a further run, with no atom moved. All the others leave it out.", "The hull is built from a list of measured and predicted phases of these elements, in the same method. Most of those were relaxed by a learned potential and then loosely by DFT, which in a few left the potential's cell as it was.", "In our tests the cohesive energies of 22 transition metals missed by 0.4 eV per atom on average, and a compound carries its elements' errors in proportion.", "The states at the Fermi level are averaged over about 0.1 eV.", "A label such as Sb1 counts that element's sites, in the structure's order.", "The formation energy is relative to ω-Zr (lower in r²SCAN than its usual form), ω-Ti (lower in r²SCAN than its usual form) and rhombohedral Sb.", "Our list of phases has no other structure of this formula, so none was compared."], "values": {"formation_energy_eV_per_atom": -0.719, "energy_above_hull_meV_per_atom": 34, "cohesive_energy_eV_per_atom": 4.71, "band_gap_eV": 0.0, "states_at_fermi_level_per_eV_per_atom": 0.47, "unenhanced_sommerfeld_coefficient_mJ_per_K2_per_mol_of_atoms": 1.1, "density_g_per_cm3": 7.59, "volume_Å3_per_atom": 22.11, "magnetic_order": "none", "formation_energy_with_spin_orbit_eV_per_atom": -0.718, "band_gap_with_spin_orbit_eV": 0.0, "states_at_fermi_level_with_spin_orbit_per_eV_per_atom": 0.47, "dimensions_of_bonding": 3, "is_polar": true, "nearest_neighbours_Å": {"Ti–Sb": 2.86, "Zr–Sb": 2.93}, "neighbours": {"Zr": "7 Sb at 2.93 to 3.12 Å, 2 Ti at 3.44 and 3.46 Å and 4 Zr (2 at 3.44 and 2 at 3.46 Å)", "Ti": "7 Sb (1 at 2.86, 3 at 2.94 and 3 at 3.10 Å) and 6 Zr (3 at 3.44 and 3 at 3.46 Å)", "Sb1": "1 Ti at 2.86 Å, 6 Zr (3 at 2.97 and 3 at 3.09 Å) and 6 Sb (3 at 3.44 and 3 at 3.51 Å)", "Sb2": "5 Zr at 2.93 to 3.12 Å, 2 Ti at 2.94 and 3.10 Å and 6 Sb at 3.44 to 3.51 Å"}, "lowest_mixture_of_other_formulas": [{"formula": "ZrSb", "space_group": "Cmcm", "share_of_atoms": 0.656, "formation_energy_eV_per_atom": -0.814, "structure_is_from": "the Materials Project"}, {"formula": "ZrTi6Sb6", "space_group": "P6/mmm", "share_of_atoms": 0.271, "formation_energy_eV_per_atom": -0.629, "structure_is_by_analogy": true}, {"formula": "Zr5Sb9", "space_group": "P4/n", "share_of_atoms": 0.073, "formation_energy_eV_per_atom": -0.663, "structure_is_by_analogy": true}], "energy_above_that_mixture_meV_per_atom": 34}, "structure": {"cell": {"a": 7.951, "c": 9.691}, "sites": [["Zr", "9b", 0.0245, 0.7619, 0], ["Ti", "3a", 0, 0, 0.5218], ["Sb", "3a", 0, 0, 0.227], ["Sb", "9b", 0.1056, 0.3935, 0.4319]], "relaxed_in": "r²SCAN", "before_relaxation": {"source": "a calculated one from the Open Quantum Materials Database", "space_group": "R3", "cell": {"a": 7.968, "c": 9.692}, "sites": [["Zr", "9b", 0.0246, 0.7621, 0], ["Ti", "3a", 0, 0, 0.5222], ["Sb", "3a", 0, 0, 0.2279], ["Sb", "9b", 0.1051, 0.3937, 0.4313]]}}, "notes_on_the_results": {"notes": ["The relaxed crystal is itself among the listed phases, one from OQMD.", "No lower state came from starting with parallel or opposed spins."]}, "run_times": {"relaxation_and_ground_state": ["The learned potential PET-MAD, first guess at the structure, which DFT may not use (8 atoms): 11 s on 4 vCPUs (AMD EPYC).", "r²SCAN single point, 7 runs (8 atoms): from 11 s (196 k-points, light settings) to 29 s (500 k-points) on 4 vCPUs (AMD EPYC), summing to 2.1 min.", "r²SCAN single point, 2 runs (16 atoms, spin-polarised, light settings): 14 s (98 k-points) and 37 s (128 k-points) on 16 vCPUs (AMD EPYC).", "r²SCAN relaxation (8 atoms, 250 k-points, 5 steps): 12 s on 16 vCPUs (AMD EPYC).", "r²SCAN single point with band energies (8 atoms, 250 k-points, bands at 246 k-points): 18 s on 16 vCPUs (AMD EPYC).", "r²SCAN single point with density of states (8 atoms, 108 k-points, 864-point k-mesh for the density of states): 9 s on 16 vCPUs (AMD EPYC).", "r²SCAN+SOC single point with density of states (8 atoms, 108 k-points, 864-point k-mesh for the density of states): 30 s on 16 vCPUs (AMD EPYC).", "Together these used 41 vCPU-minutes."]}}